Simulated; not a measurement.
{"formula": "Y6Ge2TeS3", "space_group": "C2/m", "property": "optical response and colour of a metal", "method": {"name": "r²SCAN", "program": "dft", "known_error": "In our tests on 21 metals, its reflectance near 633 nm missed the measured one by 4 percentage points in the median, but by 19 to 28 in copper, TiN and AuAl₂, and in an earlier test by 38 in VN."}, "notes": ["The spectrum is that of independent particles, without local fields or spin–orbit coupling. The free electrons' damping isn't calculated, but taken as 0.1 eV. The transitions between bands are smeared by 0.1 eV, and their lifetimes, which would smooth peaks and dips, are left out.", "A reflectance is a flat surface's at normal incidence, and the colour is that of its mirror reflection in daylight. They and ε are means over polarisations. The film is free-standing and has that mean ε, and the sunlight is AM1.5G. The sphere is far smaller than the wavelength, and a value for a range is a mean over photon energy.", "The lowest plasmon is taken as the first energy at which ε₁ rises through zero with an ε₂ under 2, or under 5 if that zero is sharp. The strongest peak of energy loss can lie far higher. Over 8 eV ε₁ often grazes zero, so the plasmon can be many eV wide, and another zero could have counted. Its energy hasn't been tested against measurement."], "values": {"unscreened_plasma_energy_of_free_electrons_eV": 3.51, "least_unscreened_plasma_energy_over_polarisations_eV": 2.83, "polarisation_of_plasmon_and_onset": "in the direction in which the crystal conducts best", "lowest_plasmon_eV": 16.38, "interband_onset_eV": null, "reflectance_percent": {"450 nm": 32, "550 nm": 31, "633 nm": 34, "650 nm": 34}, "permittivity_at_633_nm": {"ε1": 4.2, "ε2": 8.7}, "interband_ε2": {"0.5 eV": 3.9, "0.75 eV": 11, "1 eV": 7.9, "1.25 eV": 8.5, "1.5 eV": 8.6, "2 eV": 8.5, "3 eV": 7.4, "5 eV": 7.1}, "colour_CIELAB": {"L*": 63, "a*": 2, "b*": 0, "C*": 2}, "sunlight_absorbed_by_an_opaque_piece_percent": 62, "daylight_through_a_10_nm_film_percent": 47, "width_of_hyperbolic_range_eV": 0.0, "absorption_of_a_small_sphere_in_water_um2_per_um3": {"400 to 700 nm": 17, "700 to 1350 nm": 11}, "mean_interband_ε2_from_800_to_2500_nm": 8.3}, "structure": {"cell": {"a": 17.722, "b": 4.083, "c": 8.196, "beta": 102.44}, "sites": [["Y", "4i", 0.1681, 0, 0.5817], ["Y", "4i", 0.1747, 0, 0.0975], ["Y", "4i", 0.4964, 0, 0.7236], ["Ge", "4i", 0.3335, 0, 0.6661], ["Te", "2a", 0, 0, 0], ["S", "2c", 0, 0, 0.5], ["S", "4i", 0.3362, 0, 0.1644]], "relaxed_in": "r²SCAN", "starting_structure": "a calculated one from the Alexandria database"}, "ground_state": {"method": "r²SCAN", "program": "dft", "energy_above_hull_meV_per_atom": 52, "magnetic_order": "none"}, "notes_on_the_results": {"notes": ["The free electrons' plasma energy is 3.51 eV (3.9 along b, 3.7 at 5° from a and 2.8 nearly perpendicular to the ab plane). The plasmon is given for light polarised in the direction in which the crystal conducts best. That polarisation's ε₁ first rises through zero at 1.10 eV, but with an ε₂ of 8.3 that is too damped to count as a plasmon. The lowest zero that is sharp, or has little loss, is the plasmon at 16.38 eV.", "Up to 8 eV, the mean ε₂ of the transitions between bands has local peaks of 10 at 0.8 eV and 7.9 at 6.1 eV. For light polarised in the direction in which the crystal conducts best, the ε₂ of the transitions between bands is already over 1 at 0.3 eV, the lowest energy that is looked at, so no onset is given. A clear window, in which it stays under 1 just above the plasmon, is looked for only where the plasmon lies under 5 eV.", "At 633 nm, depending on the polarisation, the reflectance runs from 30 to 38%, a contrast of 7 points by the unrounded values.", "Between 0.5 and 5 eV, a small sphere of it in water absorbs with its most prominent peak at 1.00 eV, where its cross-section for each volume is 12 μm² per μm³ and ε is −2.4 + 6.6i for the polarisation that absorbs most. By 5 eV that cross-section has risen further, to 40. The sphere's plasmon needs ε₁ near −3.5 and a small ε₂.", "From 6.20 eV to 6.99 eV, ε₁ is negative for one polarisation and positive for another, and that is the widest of several such stretches. But to count as hyperbolic it has to be larger in size than ε₂ in both, and no such range is 0.05 eV wide. Within that stretch it comes nearest at 6.72 eV, where ε is −0.48 + 7.1i at 45° from c and 0.99 + 7.2i at 33° from a."]}, "run_times": {"this_property": ["r²SCAN single point with independent-particle optics (12 atoms, 240 k-points, 120-point k-mesh for the optics, 176 bands, k·p interpolation between the k-points): 46 s on 16 vCPUs (AMD EPYC)."]}}